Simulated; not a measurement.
{"reaction": "Fe(CO)4(NCMe) → Fe(CO)4 + MeCN", "what": "Loss of NCMe from (acetonitrile)tetracarbonyliron as a neutral molecule, in the gas", "ligands": {"CO": "carbonyl", "NCMe": "acetonitrile"}, "about": "Each species is calculated as one uncharged molecule in vacuum, in its lowest form found, whatever its form in a real solid, liquid or vapour. Molecules are chosen to fill series, and some have never been made.", "series": ["Loss of L from Fe(CO)4L as a neutral molecule, in the gas"], "method": {"program": "The DFT code, in Gaussian basis sets, with all electrons and scalar relativity (X2C).", "structures": "Shapes, conformers and spins were searched with the learned potential OrbMol-v2. The lowest few of each spin were then relaxed in PBE0-D3(BJ), which also gave the harmonic vibrations. That used x2c-TZVPPall on C and H, and the energies' basis on other atoms.", "energies": "Single points on those structures, each with a search for lower electronic states, in x2c-TZVPPall (quadruple zeta from K on) with added diffuse functions, and with no counterpoise correction. Open shells are unrestricted, and so is a singlet where that lowers it. Each species has the spin that is lowest in ωB97M-V, which is the main method. ωB97M(2) is a double hybrid. Its second-order term can fail badly for a partly filled d shell, above all in the first row.", "CCSD(T)": "On restricted Hartree–Fock orbitals, in x2c-TZVPPall, plus MP2's change on going to x2c-QZVPPall with added diffuse functions. Hf to Hg instead have cc-pwCVTZ-PP and cc-pwCVQZ-PP, with core potentials. The valence is correlated, with any shells just under it, and the rest is frozen. It isn't extrapolated to a complete basis.", "thermal_terms": "An ideal gas at 1 bar, of rigid rotors with PBE0-D3(BJ)'s unscaled harmonic vibrations. The entropy of modes under about 100 cm⁻¹ is damped by Grimme's formula. Only one conformer counts, so entropies and free energies of floppy molecules are rough. All the methods share these terms, and the spin–orbit shift.", "charges_and_bond_orders": "Intrinsic charges and spin populations come from the DFT code's own form of intrinsic atomic orbitals, and bond orders are Wiberg–Mayer indices in similar orbitals.", "spin_orbit_coupling": "Only degenerate radicals' first-order lowering is counted, from their PBE0 orbitals, or for a free atom from the DFT code's built-in PBE atom."}, "check_against_measurements": "On 25 measured binding enthalpies of neutral ligands (mostly CO on transition metals, and amines and ethers on group 13), ωB97M-V is off by a mean of 13 kJ/mol (12%), and misses the marks that were set beforehand. Its changes between like molecules are 52% off, and 23 of the 27 clear ones have the right sign. The other methods' mean errors are PBE0-D3(BJ) 14% (a miss), r²SCAN-D4 17% (a miss), ωB97M(2) 27% (a miss), CCSD(T) 9.9% on 18. CCSD(T)'s leaves out 2 cases with a free Cu atom or opposed spins, withheld by a rule made after this check showed that such values can be far off.", "check_of_the_search": "Of 139 random reactions that were searched again, with 2.5 times the effort and other random starts, 0 of 263 species and 2 of 32 saddles came out over 4 kJ/mol lower. The largest fall in a barrier was 41 kJ/mol (13%). The reaction enthalpies moved by a mean of 0.1 kJ/mol (0.04%). That leaves out 1 whose repeat hadn't ended.", "doubts": ["Some of these results are doubtful; see the notes after them."], "products_less_reactants": {"enthalpy_at_298_K_kJ_per_mol": {"ωB97M-V": 83.3, "PBE0-D3(BJ)": 92.3, "r²SCAN-D4": 111.4, "ωB97M(2)": 179.2, "CCSD(T)": 129.3}, "agreement": "The 5 values agree on its sign. They span 96 kJ/mol, or 115% of ωB97M-V's.", "its_parts_kJ_per_mol": {"ωB97M-V electronic energy": 92.7, "spin–orbit shift": 0.0, "PBE0-D3(BJ) zero-point energy": -10.7, "heating to 298 K": 1.3}, "PBE0-D3(BJ)_entropy_at_298_K_J_per_mol_K": 173, "ωB97M-V_Gibbs_energy_at_1_bar_kJ_per_mol": {"298 K": 32, "500 K": -5, "700 K": -42}, "D3(BJ)_dispersion's_part_of_PBE0's_value_kJ_per_mol": 12.0}, "the_broken_bond_in_PBE0-D3(BJ)": {"ligand": "NCMe", "distances_Å": {"Fe–N": 1.922}, "bond_order": 0.38, "relaxed_force_constant_N_per_m": 173, "ligand's_intrinsic_charge_e": 0.12, "ligand's_Bader_charge_e": 0.02, "electronic_energy_to_part_the_unrelaxed_fragments_kJ_per_mol": 176, "their_relaxation_afterwards_kJ_per_mol": {"the rest": -74, "the ligand": 0}}, "ceilings_on_the_rate": {"method": "A rough ceiling, as no path was searched: the equilibrium constant, times the rate at which the two products would rejoin if every collision of hard spheres 5 Å across did so, and at most kT/h. A barrier to rejoining, a change of spin or the need to line up makes the real rate lower, perhaps by powers of ten. It's the forward rate alone, in the high-pressure limit, so a small molecule at a reactor's pressure can be far slower, and a surface far faster. The rates aren't checked against measurements, and an error of 10 kJ/mol changes one 8-fold at 300 °C. The methods share their entropies, whose error can be tenfold too, and isn't in the spread.", "200 °C": {"log10_of_the_rate_per_s": {"ωB97M-V": 9.9, "PBE0-D3(BJ)": 8.9, "r²SCAN-D4": 6.8, "ωB97M(2)": -0.7, "CCSD(T)": 4.8}, "spread_across_methods_in_powers_of_ten": 10.6, "in_ωB97M-V": {"set_by": "the products' parting", "ΔH_kJ_per_mol": 82, "log10_of_the_prefactor_of_exp(−ΔH/RT)_per_s": 18.9}}, "300 °C": {"log10_of_the_rate_per_s": {"ωB97M-V": 11.5, "PBE0-D3(BJ)": 10.7, "r²SCAN-D4": 8.9, "ωB97M(2)": 2.8, "CCSD(T)": 7.3}, "spread_across_methods_in_powers_of_ten": 8.7, "in_ωB97M-V": {"set_by": "the products' parting", "ΔH_kJ_per_mol": 81, "log10_of_the_prefactor_of_exp(−ΔH/RT)_per_s": 18.8}}, "400 °C": {"log10_of_the_rate_per_s": {"ωB97M-V": 12.6, "PBE0-D3(BJ)": 11.9, "r²SCAN-D4": 10.4, "ωB97M(2)": 5.2, "CCSD(T)": 9.1}, "spread_across_methods_in_powers_of_ten": 7.4, "in_ωB97M-V": {"set_by": "the products' parting", "ΔH_kJ_per_mol": 79, "log10_of_the_prefactor_of_exp(−ΔH/RT)_per_s": 18.8}}}, "species": [{"species": "Fe(CO)4(NCMe)", "name": "(acetonitrile)tetracarbonyliron", "formula": "C6H3FeNO4", "spin": "singlet", "spins_tried": ["singlet", "triplet"], "starts_relaxed": {"by the learned potential": 38, "by DFT, until clearly higher": 3}, "in_PBE0-D3(BJ)": {"bonds_to_the_centre": [{"ligand": "CO", "count": 3, "distances_Å": {"Fe–C": 1.79}, "bond_order": 0.79, "relaxed_force_constant_N_per_m": 277, "ligand's_intrinsic_charge_e": -0.19}, {"ligand": "CO", "count": 1, "distances_Å": {"Fe–C": 1.761}, "bond_order": 0.9, "relaxed_force_constant_N_per_m": 326, "ligand's_intrinsic_charge_e": -0.1}, {"ligand": "NCMe", "count": 1, "distances_Å": {"Fe–N": 1.922}, "bond_order": 0.38, "relaxed_force_constant_N_per_m": 173, "ligand's_intrinsic_charge_e": 0.12}], "angles_degrees": {"C–Fe–C": [90, 91, 119, 122], "C–Fe–N": [90, 91, 179]}, "centre's_charge_e": {"intrinsic": 0.56, "Bader": 0.8}, "dipole_moment_D": 6.94, "highest_filled_level_eV": -6.22, "orbital_gap_eV": 5.34, "zero_point_energy_kJ_per_mol": 215.3, "entropy_at_298_K_J_per_mol_K": 483, "strongest_harmonic_infrared_bands_[cm⁻¹,km/mol]": [[468, 36], [662, 302], [2072, 2811], [2094, 584], [2164, 326]], "atoms_Å": "Fe 0.000 0.000 0.000; C 1.757 0.288 0.183; O 2.879 0.474 0.292; C -0.664 -0.349 -1.625; O -1.089 -0.558 -2.664; C -1.109 0.046 1.404; O -1.823 0.077 2.295; C -0.252 1.725 -0.249; O -0.412 2.843 -0.405; C 0.705 -4.385 0.788; C 0.472 -2.986 0.517; N 0.290 -1.875 0.309; H 1.775 -4.592 0.779; H 0.218 -4.999 0.030; H 0.302 -4.644 1.768"}}, {"species": "Fe(CO)4", "name": "tetracarbonyliron", "formula": "C4FeO4", "spin": "triplet", "⟨S²⟩_in_ωB97M-V": 2.028, "spins_tried": ["singlet", "triplet"], "electronic_energies_of_other_low_spins_over_this_one_kJ_per_mol": {"singlet": {"ωB97M-V": 43.4, "PBE0-D3(BJ)": 39.7, "r²SCAN-D4": 29.1, "ωB97M(2)": -34.8}}, "starts_relaxed": {"by the learned potential": 34, "by DFT, until clearly higher": 4}, "in_PBE0-D3(BJ)": {"bonds_to_the_centre": [{"ligand": "CO", "count": 2, "distances_Å": {"Fe–C": 1.818}, "bond_order": 0.77, "relaxed_force_constant_N_per_m": 229, "ligand's_intrinsic_charge_e": -0.17}, {"ligand": "CO", "count": 2, "distances_Å": {"Fe–C": 1.844}, "bond_order": 0.74, "relaxed_force_constant_N_per_m": 212, "ligand's_intrinsic_charge_e": -0.13}], "angles_degrees": {"C–Fe–C": [97, 99, 151]}, "centre's_charge_e": {"intrinsic": 0.59, "Bader": 0.76}, "centre's_intrinsic_spin_population": 1.63, "dipole_moment_D": 1.11, "highest_filled_level_eV": -6.86, "orbital_gap_eV": 3.75, "zero_point_energy_kJ_per_mol": 85.5, "entropy_at_298_K_J_per_mol_K": 413, "strongest_harmonic_infrared_bands_[cm⁻¹,km/mol]": [[439, 44], [526, 64], [559, 83], [2094, 1078], [2106, 2734]], "atoms_Å": "Fe 0.000 0.000 0.000; C 0.174 -1.719 -0.566; O 0.274 -2.796 -0.920; C -1.809 0.006 0.181; O -2.941 0.002 0.293; C 0.143 0.866 -1.621; O 0.186 1.359 -2.643; C 0.480 -0.215 1.768; O 0.734 -0.396 2.859"}}, {"species": "MeCN", "name": "acetonitrile", "formula": "C2H3N", "smiles": "CC#N", "spin": "singlet"}], "notes_on_the_results": {"doubts": ["ωB97M-V's reaction energy is 46 kJ/mol below CCSD(T)'s 139 (both electronic), so the main value is unsure.", "The reaction energy by ωB97M(2) lies 68 kJ/mol outside the range of ωB97M-V, PBE0-D3(BJ) and r²SCAN-D4. Either side may be wrong, as where one determinant describes a species badly.", "The methods disagree on the spin of Fe(CO)4: the singlet is lower in ωB97M(2). Every value is for the triplet.", "CCSD(T) is unsure for Fe(CO)4, whose T1 diagnostic is 0.046."]}, "run_times": ["search over shapes, conformers and spins, with the learned potential OrbMol-v2, 3 runs (6 to 15 atoms): 12 to 100 s each on 4 vCPUs (AMD EPYC).", "PBE0-D3(BJ) relaxations and vibrations, in the DFT code (15 atoms): 660 s on 8 vCPUs (AMD EPYC).", "single points in four functionals, with PBE0's charges and bond orders, in the DFT code (15 atoms): 152 s on 8 vCPUs (AMD EPYC).", "PBE0-D3(BJ) relaxations and vibrations, in the DFT code, 2 runs (6 to 9 atoms): 22 to 2,330 s each on 4 vCPUs (AMD EPYC).", "single points in four functionals, with PBE0's charges and bond orders, in the DFT code, 3 runs (6 to 9 atoms): 14 to 347 s each on 4 vCPUs (AMD EPYC).", "CCSD(T) in a triple-zeta basis, and MP2 in a quadruple-zeta one, in the DFT code, 2 runs (9 to 15 atoms): 1,156 to 1,869 s each on 16 vCPUs (AMD EPYC).", "CCSD(T) in a triple-zeta basis, and MP2 in a quadruple-zeta one, in the DFT code (6 atoms): 6 s on 4 vCPUs (AMD EPYC).", "PBE0-D3(BJ) single points of the two unrelaxed fragments, in the DFT code (9 atoms): 27 s on 4 vCPUs (AMD EPYC)."]}